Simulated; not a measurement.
{"material": "amorphous Si₆₅H₂₂N₇C₆ at 2.010 g/cm³", "family": "covalent amorphous films", "design": {"base": "Si", "second": "N", "second_percent": 7, "third": "C", "third_percent": 6, "fourth": "H", "fourth_percent": 22, "packing": 87}, "nominal_atomic_percent": {"C": 6.0, "H": 22.0, "N": 7.0, "Si": 65.0}, "method": "One cell of this glass, which learned potentials quenched from the melt and DFT then relaxed. One cell's values scatter about the glass's. Springs hindered gas molecules from forming while it was hot, and where there is Si they also hinder any O from bonding to C or H. The density is an input. So fast a quench leaves far more dangling bonds than a real film has, and the composition may really crystallise or unmix. VASP then calculated the cells in r²SCAN+rVV10 at one k-point, without spin. A cell counts as relaxed if no force is over 0.15 eV/Å. A learned potential proposes how the ions follow a strain or a field, and directions in which it slides are pinned. That can leave one cell's modulus a fifth too high. The moduli are Voigt's averages, an upper bound. Neighbours are counted within 0.4 Å of the sum of their covalent radii but not across four-membered rings, and their means are over the atoms other than hydrogen. The mean bond length averages each kind of bond's median, and leaves out bonds to hydrogen. The formation energy is from the elements' crystals and molecules, whose runs had their own cutoff and k-meshes, with no correction. The electrons' responses are plain r²SCAN's. The spectrum is of independent electrons on a finer mesh, with the empty bands raised by HSE06's shift. The index is at 633 nm, from ε∞ in a finite field, with that spectrum's dispersion. A defect's absorption can pull a cell's index below √ε∞.", "check_against_measurements": {"summary": "Against measurements on deposited films, at their measured densities, this method's mean error, and its root-mean-square error in a change, were: Young's modulus 15% high and 31% (9 cases, and 4 with no value); index 31% high and 76% (10 cases, and 7 with no value); dielectric constant κ 4% low and 23% (13 cases, and 1 with no value). Over amorphous materials of all sorts, they were 1% high and 2% for 50 bond lengths, and 1% high and 13% for 53 coordination numbers. The index did no better than predicting no change. No formation energy or thermal conductivity was compared.", "properties": {"Young's modulus": {"bar": "missed, with an error in a change of 31%, against a bar of 22% and 143% for predicting no change", "least_change_taken_as_resolved": "37%"}, "dielectric constant κ": {"bar": "missed, with an error in a change of 23%, against a bar of 15% and 40% for predicting no change", "least_change_taken_as_resolved": "27%"}, "mean bond length": {"bar": "missed, with an error in a change of 2.7% among films, against a bar of 2% and 22% for predicting no change", "least_change_taken_as_resolved": "4%"}, "mean coordination number": {"bar": "missed, with an error in a change of 13% (15% among films), against a bar of 10% and 69% for predicting no change", "least_change_taken_as_resolved": "17%"}}, "failed": {"refractive index": "an error in a change of 76%, against a bar of 3.5% and 18% for predicting no change"}}, "caution": "Some of these results are doubtful; see the notes after them.", "atoms_in_the_cell": {"C": 7, "H": 26, "N": 8, "Si": 76}, "density_g_per_cm3": 2.01, "youngs_modulus_gpa": 83.714, "mean_coordination": 3.89, "mean_bond_length_angstrom": 2.205, "formation_energy_ev_per_atom": 0.106, "pressure_gpa": -1.748, "static_dielectric_constant": 11.394, "refractive_index": 3.313, "bulk_modulus_gpa": 47.539, "shear_modulus_gpa": 34.693, "electronic_dielectric_constant": 9.318, "hse06_gap_between_levels_at_gamma_ev": 1.065, "failures": [], "structure_from_the_learned_potential": {"cubic_cell_side_angstrom": 12.487, "positions_angstrom": {"C": [[4.628, 0.36, 1.62], [2.089, 11.978, 0.888], [10.255, 2.027, 3.496], [3.199, 10.608, 3.384], [7.326, 0.51, 2.316], [4.865, 0.62, 4.702], [10.152, 0.95, 0.948]], "H": [[10.749, 7.302, 10.071], [5.377, 3.075, 5.915], [5.65, 6.137, 9.439], [7.417, 6.406, 1.421], [7.361, 3.127, 6.779], [11.586, 8.692, 2.786], [0.474, 7.504, 9.194], [9.055, 5.129, 7.823], [3.086, 1.91, 12.322], [8.5, 11.763, 6.891], [11.857, 8.488, 6.749], [6.126, 6.205, 6.374], [12.337, 10.736, 8.127], [1.501, 4.677, 2.465], [9.94, 3.377, 9.597], [12.039, 7.49, 11.427], [0.836, 9.31, 4.201], [5.64, 2.586, 2.936], [12.372, 4.597, 11.472], [10.377, 10.388, 7.369], [1.709, 2.039, 10.486], [5.806, 9.882, 8.361], [7.623, 4.784, 5.07], [2.132, 3.895, 0.253], [1.658, 4.17, 10.272], [3.967, 2.108, 10.946]], "N": [[0.048, 0.85, 2.876], [8.739, 3.42, 1.438], [1.941, 0.425, 4.746], [12.293, 3.137, 1.182], [3.97, 11.059, 6.086], [4.482, 9.931, 0.942], [1.253, 3.104, 4.682], [2.31, 2.172, 2.243]], "Si": [[1.088, 0.988, 9.643], [2.806, 6.931, 0.943], [1.062, 10.86, 7.265], [5.089, 8.609, 8.023], [1.434, 9.959, 2.995], [6.553, 10.107, 4.438], [6.758, 7.177, 7.32], [1.481, 3.547, 1.521], [4.615, 8.306, 1.658], [12.166, 12.029, 10.863], [10.935, 6.146, 1.532], [8.591, 9.402, 1.773], [9.743, 7.808, 9.104], [3.66, 11.226, 1.719], [9.479, 1.426, 11.719], [0.562, 0.199, 5.882], [5.628, 11.731, 5.835], [10.869, 7.395, 7.036], [6.655, 2.89, 9.948], [11.106, 11.864, 0.479], [3.37, 11.923, 4.688], [8.66, 9.543, 10.452], [4.359, 2.784, 9.695], [1.611, 10.778, 11.951], [6.554, 0.098, 7.885], [7.958, 11.32, 2.998], [9.285, 3.679, 12.195], [3.441, 10.55, 10.496], [4.357, 1.993, 5.972], [8.886, 5.21, 4.403], [9.851, 2.317, 8.539], [10.018, 9.795, 12.449], [1.413, 6.388, 5.462], [8.297, 6.027, 8.76], [0.187, 4.51, 4.537], [6.231, 0.044, 0.661], [11.621, 8.039, 0.264], [1.748, 7.622, 8.418], [10.147, 0.277, 9.753], [7.954, 11.749, 9.708], [1.577, 8.711, 6.407], [7.61, 2.21, 7.927], [5.619, 1.103, 3.037], [3.837, 9.287, 6.123], [11.49, 4.384, 0.165], [7.862, 8.737, 5.879], [12.179, 5.386, 7.026], [9.271, 10.588, 6.399], [10.494, 3.499, 4.644], [2.219, 3.088, 6.214], [3.591, 6.48, 11.229], [2.932, 4.697, 9.712], [8.866, 1.711, 2.136], [8.925, 5.068, 2.084], [9.573, 7.374, 5.047], [4.365, 1.011, 8.139], [5.895, 6.382, 10.894], [0.621, 1.908, 7.476], [5.401, 10.422, 12.021], [11.261, 0.506, 4.218], [6.752, 8.52, 11.402], [1.298, 8.782, 0.888], [3.018, 1.104, 1.045], [7.685, 4.831, 10.754], [1.998, 5.265, 7.537], [10.242, 8.872, 3.385], [1.488, 1.697, 3.674], [11.401, 1.912, 1.953], [6.916, 7.868, 1.158], [2.67, 11.975, 8.748], [7.225, 0.962, 11.255], [11.235, 3.191, 6.878], [3.51, 8.316, 9.726], [4.437, 9.195, 3.839], [0.509, 11.804, 1.918], [9.959, 11.073, 4.224]]}}, "structure_relaxed_by_dft": {"cubic_cell_side_angstrom": 12.487, "positions_angstrom": {"C": [[4.6, 0.396, 1.577], [2.065, 11.978, 0.887], [10.244, 2.017, 3.494], [3.19, 10.602, 3.385], [7.292, 0.534, 2.285], [4.842, 0.624, 4.687], [10.133, 0.922, 0.936]], "H": [[10.822, 7.328, 10.056], [5.384, 3.053, 5.942], [5.653, 6.112, 9.371], [7.376, 6.452, 1.34], [7.414, 3.081, 6.716], [11.567, 8.763, 2.752], [0.465, 7.692, 9.249], [9.044, 5.135, 7.776], [2.982, 1.975, 12.312], [8.582, 11.816, 6.929], [11.846, 8.545, 6.722], [6.14, 6.244, 6.378], [12.328, 10.749, 8.194], [1.322, 4.625, 2.582], [9.958, 3.37, 9.574], [12.016, 7.435, 11.44], [0.812, 9.293, 4.174], [5.596, 2.611, 2.928], [12.375, 4.661, 11.465], [10.416, 10.341, 7.3], [1.722, 2.041, 10.504], [5.836, 9.908, 8.392], [7.626, 4.772, 5.056], [2.124, 3.996, 0.322], [1.693, 4.065, 10.46], [4.071, 1.98, 10.984]], "N": [[0.038, 0.833, 2.866], [8.773, 3.417, 1.431], [1.918, 0.407, 4.758], [12.283, 3.101, 1.124], [3.964, 11.06, 6.087], [4.477, 9.944, 0.936], [1.236, 3.081, 4.693], [2.285, 2.179, 2.253]], "Si": [[1.091, 1.005, 9.651], [2.832, 6.869, 0.993], [1.03, 10.827, 7.29], [5.102, 8.645, 8.034], [1.432, 9.937, 2.986], [6.546, 10.117, 4.427], [6.772, 7.208, 7.335], [1.445, 3.545, 1.543], [4.591, 8.309, 1.648], [12.187, 12.035, 10.895], [11.014, 6.121, 1.619], [8.568, 9.412, 1.76], [9.785, 7.803, 9.105], [3.648, 11.239, 1.721], [9.464, 1.434, 11.711], [0.535, 0.185, 5.898], [5.615, 11.744, 5.822], [10.898, 7.426, 7.032], [6.674, 2.871, 9.89], [11.093, 11.83, 0.487], [3.352, 11.917, 4.685], [8.669, 9.529, 10.42], [4.363, 2.737, 9.743], [1.611, 10.736, 11.964], [6.545, 0.084, 7.864], [7.924, 11.331, 2.965], [9.303, 3.684, 12.164], [3.436, 10.548, 10.494], [4.338, 1.995, 5.978], [8.907, 5.209, 4.431], [9.887, 2.304, 8.515], [10.027, 9.754, 12.44], [1.418, 6.354, 5.483], [8.33, 6.036, 8.748], [0.236, 4.535, 4.44], [6.207, 0.083, 0.618], [11.647, 8.0, 0.285], [1.725, 7.638, 8.442], [10.166, 0.274, 9.757], [7.968, 11.734, 9.653], [1.584, 8.706, 6.421], [7.642, 2.18, 7.877], [5.579, 1.123, 3.018], [3.833, 9.279, 6.127], [11.484, 4.388, 0.136], [7.866, 8.759, 5.877], [12.201, 5.423, 7.107], [9.267, 10.607, 6.397], [10.552, 3.511, 4.624], [2.218, 3.111, 6.246], [3.606, 6.472, 11.251], [2.911, 4.626, 9.806], [8.856, 1.696, 2.132], [9.025, 5.022, 2.125], [9.582, 7.393, 5.051], [4.359, 0.999, 8.146], [5.894, 6.386, 10.831], [0.622, 1.905, 7.485], [5.403, 10.437, 12.017], [11.262, 0.5, 4.208], [6.749, 8.531, 11.367], [1.327, 8.738, 0.895], [2.971, 1.121, 1.015], [7.688, 4.817, 10.724], [2.003, 5.29, 7.644], [10.23, 8.905, 3.381], [1.481, 1.686, 3.694], [11.385, 1.895, 1.929], [6.888, 7.889, 1.135], [2.654, 11.963, 8.734], [7.233, 0.936, 11.2], [11.268, 3.24, 6.874], [3.512, 8.309, 9.726], [4.449, 9.191, 3.839], [0.495, 11.774, 1.925], [9.913, 11.097, 4.201]]}}, "notes_on_the_results": {"known_limit": "A later test found that the cells of amorphous Si₆₅H₂₂N₇C₆ at 2.010 g/cm³ (a packing of 87) have partly unmixed. On average, Si is 89% of the atoms in a cell's richer half and 44% in the other, where a random mix would give about 72% and 58%. The means over the cells may therefore depend on their size, and needn't be a uniform film's. "}, "run_times": ["melt and quenches on learned NEPs in LAMMPS, and an anneal on PET-MAD-S 1.6, 6 runs (117 to 118 atoms): 4,382 to 6,658 s each on 4 vCPUs (AMD EPYC, Intel Xeon).", "r²SCAN+rVV10 relaxation in VASP, 6 runs (117 to 118 atoms): 613 to 1,630 s each on 16 vCPUs (AMD EPYC, Intel Xeon).", "r²SCAN response to a field in VASP, 3 runs (117 to 118 atoms): 2,498 to 3,661 s each on 16 vCPUs (AMD EPYC).", "r²SCAN+rVV10 force constants in VASP, 3 runs (117 to 118 atoms): 713 to 2,418 s each on 16 vCPUs (AMD EPYC, Intel Xeon).", "r²SCAN+rVV10 elastic constants in VASP, 6 runs (117 to 118 atoms): 909 to 3,397 s each on 16 vCPUs (AMD EPYC, Intel Xeon).", "HSE06 levels in VASP, 4 runs (117 to 118 atoms): 124 to 178 s each on 16 vCPUs (AMD EPYC, Intel Xeon).", "r²SCAN optical spectrum in VASP, 4 runs (117 to 118 atoms): 571 to 1,018 s each on 16 vCPUs (AMD EPYC).", "r²SCAN response to a field in VASP, with no result: 3,654 s on 16 vCPUs (Intel Xeon)."]}